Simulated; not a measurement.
{"film": "amorphous Al₂O₃", "guest": "Pd", "charge": "0", "method": "Plane-wave PAW DFT in our DFT code, at Γ, in fixed periodic cells with one added atom of the guest. Many starts were proposed by a learned potential, and r²SCAN found every structure here, with a cutoff of 330 eV, coarse grids and a held total spin. Energies are single points at those structures, with a free spin and the program's search for lower electronic states, in r²SCAN, r²SCAN+rVV10 and PBEsol at 570 eV, and in HSE06 and DD-PBE0 at 510 eV. (The cutoffs are smooth, and the program's warnings quote their upper ends, 10% higher.) Another method may prefer another site, spin or path than r²SCAN's. DD-PBE0 is PBE0 with 1/ε∞ of exact exchange, here 0.36. A full shell with a wide gap was tested for a magnetic state only in r²SCAN. There is no spin–orbit coupling, and no thermal or zero-point term. A cell's highest filled and lowest empty Kohn–Sham levels are given where they lie at the guest, shifted for its images, which can put them outside the gap.", "cells": "The film is modelled by 6 periodic cells, with no surface, which were chosen from 8 for a low energy and a wide gap. First the learned potential PET-MAD-S 1.6 quenched them from the melt at a median rate of about 60 K/ps, with springs to keep hot anions from pairing. r²SCAN, in an earlier build of our DFT code, then aged each by keeping whichever of over 100 local disturbances lowered it, and r²SCAN+rVV10 relaxed it to zero stress. This record uses 4 of them.", "check_against_measurements": "This film and charge haven't been checked. In the method's main check, which it missed, singly charged ions' barriers in SiO₂ and As₂Se₃ were about a quarter too low. Six looser comparisons were from 56% too low to 31% too high, and four disputed or doubtful measurements were missed by factors of 2 to 9.", "known_errors": "Cells' barriers scatter by a median 21% of their mean. A missed chain leaves a barrier too high, and a missed site too low. Searched twice as hard from another seed, 11 barriers under 2.8 eV moved by a mean of 7% (37% at worst). Higher ones are usually too high: 11 moved by a mean of 12% (39% at worst), mostly downwards. The RPA, at r²SCAN's structures, differed from 113 full shells' barriers by a mean of 4%, and VASP's r²SCAN from 14 barriers by 1%. In cells four times as large, 9 barriers at charge +1 moved by a mean of 1.4%, and 3 other saddles weren't found again. Real films have rarer and deeper traps, and other defects, than a few small cells do.", "film_alone": {"atoms_in_a_cell": {"Al": 44, "O": 66}, "density_g_per_cm3": 3.18, "r²SCAN_permittivity_at_Γ_as_a_median_of_three_cells": {"static": 7.99, "optical": 2.79}, "gap_at_Γ_eV": {"r²SCAN": 4.46, "r²SCAN+rVV10": 4.38, "PBEsol": 3.7, "HSE06": 5.53, "DD-PBE0": 7.41}}, "definitions": "A cell's barrier is the highest top on the lowest chain of hops found that takes the guest from its lowest site to a site at least 10 Å away, and counts from the lowest site. The search, in r²SCAN, pulled the guest from the low sites in many directions, ran elastic bands between some of them, converged the saddles that mattered, and relaxed to both sides of each. The other methods were run only at the first site and r²SCAN's one or two highest tops, so they can miss their own highest. It's that atom's own barrier, with no field and no other defect. The charge is the whole cell's, and the barrier has no correction for its images. The film's strain energy is that of its atoms as they stand, with the guest taken away, over the untouched film. Its lasting change compares the last site with the first, each emptied and relaxed. Two of the film's atoms count as bonded up to 0.33 Å over their covalent radii's sum, unless both are Si, Ge, B or P and they share two or more N, O or C neighbours. A bond is listed as broken or made only if their distance also changes by over 0.5 Å, and a metal's contacts with metals, Si or Ge aren't listed.", "this_charge's_mean_energy_over_the_stablest_at_mid-gap_eV": {"r²SCAN": 0.0, "HSE06": 0.0}, "mean_barrier_eV": {"r²SCAN": 2.8, "r²SCAN+rVV10": 2.82, "PBEsol": 2.57, "HSE06": 2.66, "DD-PBE0": 2.6}, "methods_spread_percent_of_r²SCAN's": 9, "methods_agree_on_the_cells'_order": false, "rates": {"about": "log₁₀ of the rate a second of such a move, from each method's mean barrier, with an assumed prefactor of 10¹³ a second, no field, and the film and the charge unchanged. An error of 0.2 eV is 1.5 powers of ten at 400 °C.", "100 °C": {"r²SCAN": -24.8, "r²SCAN+rVV10": -25.1, "PBEsol": -21.7, "HSE06": -22.9, "DD-PBE0": -22.1, "r²SCAN's_slowest_and_fastest_cells": [-31.3, -20.5]}, "400 °C": {"r²SCAN": -8.0, "r²SCAN+rVV10": -8.1, "PBEsol": -6.2, "HSE06": -6.9, "DD-PBE0": -6.5, "r²SCAN's_slowest_and_fastest_cells": [-11.5, -5.6]}}, "by_cell": {"cell 1": {"search": "4 paths that a learned potential proposed, 316 pulls and 13 bands met 68 sites and 21 converged saddles, in 8,289 force calls, of which the last 4,969 gained little or nothing.", "barrier_eV": {"r²SCAN+rVV10": 3.29, "PBEsol": 2.92, "HSE06": 3.17, "DD-PBE0": 3.19}, "r²SCAN": {"lowest_site": {"film's_bonds_changed": "none", "neighbours_Å": "O 2.10, O 2.11, Al 2.37", "guest's_Bader_charge_e": -0.13, "cell's_moment_μB": 0, "highest_filled_level": {"over_the_film's_valence_edge_eV": 1.75, "share_on_the_guest": 0.79}, "film's_strain_energy_eV": 0.56, "atoms_within_3.6_Å_of_the_guest_xyz": "O 1.72 -1.20 -0.09; O -2.05 0.10 0.50; Al 0.24 -2.35 0.26; Al -2.65 0.91 -0.99; O 1.39 2.61 -0.38; Al -1.86 0.20 2.35; O -0.27 0.93 2.93; O -1.60 -2.74 0.44; Al -2.84 -1.51 -0.15; Al 2.61 -0.99 -1.74; Al 2.96 -0.74 1.28; O -2.03 0.51 -2.60; O -1.25 -1.49 2.72; O 2.97 0.79 -1.54; O 0.32 1.75 -2.98; O 0.76 -2.97 1.81; O 3.15 1.03 1.37"}, "highest_top": {"distance_from_the_lowest_site_Å": 3.4, "film's_bonds_changed_since_then": {"broken": {"Al–O": 1}}, "neighbours_Å": "O 2.13, O 2.21, Al 2.23, Al 2.42, O 2.51, Al 2.67", "guest's_Bader_charge_e": -0.27, "cell's_moment_μB": 0, "highest_filled_level": {"over_the_film's_valence_edge_eV": 1.87, "share_on_the_guest": 0.7}, "film's_strain_energy_eV": 2.71, "atoms_within_3.6_Å_of_the_guest_xyz": "O 1.32 -1.06 -1.29; O 0.53 1.00 1.90; Al 1.19 -0.94 1.63; Al 0.33 -0.11 -2.39; O -0.02 1.56 -1.96; Al -1.62 1.93 -0.89; O -2.17 1.42 0.88; O -0.35 -1.30 2.50; Al 0.26 -2.49 -1.37; O -0.65 -2.77 0.18; O -0.21 2.91 0.07; Al -0.96 1.87 2.04; O -0.92 -1.43 -2.50; O -2.56 0.60 -1.73; Al 2.15 1.69 1.58; Al 1.17 2.79 -1.15; O 2.73 -0.01 1.83; O 2.44 2.49 0.05; Al -1.55 -2.51 1.89; O 1.82 -2.58 1.61"}, "hops": [{"neighbours_at_the_top_Å": "O 2.13, O 2.21, Al 2.23, Al 2.42, O 2.51, Al 2.67", "next_site_eV": 0.99, "neighbours_there_Å": "O 2.28, O 2.38, Al 2.43, O 2.65, Al 2.77", "guest_moves_Å": 4.9, "film's_largest_move_Å": 0.2, "lesser_sites_passed": 2}, {"top_eV": 1.37, "neighbours_at_the_top_Å": "O 2.28, Al 2.38, O 2.39, O 2.49, Al 2.49, O 2.59", "next_site_eV": 0.73, "neighbours_there_Å": "O 2.28, O 2.50, O 2.51, O 2.53, Al 2.53, Al 2.80", "guest_moves_Å": 3.9, "film's_largest_move_Å": 0.2, "lesser_sites_passed": 2}, {"top_eV": 2.02, "neighbours_at_the_top_Å": "O 2.14, O 2.20, O 2.27, Al 2.34, O 2.40", "next_site_eV": 0.0, "neighbours_there_Å": "O 2.10, O 2.11, Al 2.37", "guest_moves_Å": 4.9, "film's_largest_move_Å": 0.2, "lesser_sites_passed": 1}], "film's_bonds_changed_at_the_end": "none", "lasting_change_in_the_film_eV": 0.0}}, "cell 2": {"search": "22 paths that a learned potential proposed, 318 pulls and 16 bands met 116 sites and 76 converged saddles, in 10,546 force calls, of which the last 4,873 gained little or nothing.", "barrier_eV": {"r²SCAN": 2.84, "r²SCAN+rVV10": 2.88, "PBEsol": 2.82, "HSE06": 2.66, "DD-PBE0": 2.57}, "r²SCAN": {"lowest_site": {"film's_bonds_changed": {"broken": {"Al–O": 1}, "made": {"Al–O": 1}}, "neighbours_Å": "O 2.12, O 2.13, Al 2.40, Al 2.74", "guest's_Bader_charge_e": -0.14, "cell's_moment_μB": 0, "highest_filled_level": {"over_the_film's_valence_edge_eV": 1.48, "share_on_the_guest": 0.74}, "film's_strain_energy_eV": 0.65, "atoms_within_3.6_Å_of_the_guest_xyz": "O -1.67 0.97 -0.88; O 2.05 -0.15 0.57; Al 1.92 1.23 -0.75; Al -1.16 -0.09 2.48; O -0.95 -2.48 -0.84; O -0.62 -1.82 2.10; O 0.91 2.69 -0.90; O -2.58 0.21 1.54; Al -0.84 2.67 -1.37; Al -0.23 -3.12 0.66; Al -1.96 0.35 -2.56; Al -2.72 1.72 0.52; O 1.47 -2.94 0.06; O -0.66 1.66 2.87; Al 2.87 -1.76 0.36; O 2.33 0.83 -2.45"}, "highest_top": {"distance_from_the_lowest_site_Å": 5.1, "film's_bonds_changed_since_then": {"broken": {"Al–O": 3}, "made": {"Al–O": 2}}, "neighbours_Å": "O 2.06, O 2.24, Al 2.32, Al 2.48", "guest's_Bader_charge_e": -0.16, "cell's_moment_μB": 0, "highest_filled_level": {"over_the_film's_valence_edge_eV": 1.6, "share_on_the_guest": 0.74}, "film's_strain_energy_eV": 1.91, "atoms_within_3.6_Å_of_the_guest_xyz": "O 1.89 0.57 -0.58; O -0.98 0.55 1.94; Al 0.16 -2.29 -0.34; Al -1.37 1.87 0.88; O -0.34 -2.23 1.42; O -2.02 1.68 -0.74; Al 1.63 -0.18 -2.21; O -1.22 -2.02 -1.53; O 0.07 2.77 0.49; O 1.56 -1.86 -1.55; Al 1.68 2.43 -0.26; Al 2.94 0.30 0.86; Al -1.58 -1.18 2.41; O 0.28 -0.19 -3.26; O -3.04 -1.14 1.43"}, "hops": [{"top_eV": 2.65, "neighbours_at_the_top_Å": "O 2.25, O 2.26, Al 2.29, O 2.32, O 2.35, Al 2.49", "next_site_eV": 2.39, "neighbours_there_Å": "O 2.03, O 2.18, O 2.28, Al 2.36, Al 2.44", "guest_moves_Å": 4.2, "film's_largest_move_Å": 0.8, "lesser_sites_passed": 1}, {"top_eV": 2.84, "neighbours_at_the_top_Å": "O 2.06, O 2.24, Al 2.32, Al 2.48", "next_site_eV": 1.75, "neighbours_there_Å": "O 2.06, O 2.07, Al 2.44", "guest_moves_Å": 2.7, "film's_largest_move_Å": 0.5}, {"top_eV": 2.78, "neighbours_at_the_top_Å": "O 2.06, Al 2.36, Al 2.36, O 2.51, O 2.62, Al 2.75", "next_site_eV": 1.67, "neighbours_there_Å": "O 1.98, O 2.12, Al 2.43, Al 2.44, Al 2.83", "guest_moves_Å": 3.1, "film's_largest_move_Å": 0.7, "lesser_sites_passed": 1}, {"top_eV": 2.12, "neighbours_at_the_top_Å": "O 1.98, O 2.37, O 2.38, Al 2.48, Al 2.51, Al 2.56", "next_site_eV": 0.04, "neighbours_there_Å": "O 2.14, O 2.15, Al 2.42, Al 2.71", "guest_moves_Å": 3.5, "film's_largest_move_Å": 1.4, "lesser_sites_passed": 3}], "film's_bonds_changed_at_the_end": {"broken": {"Al–O": 1}, "made": {"Al–O": 1}}, "lasting_change_in_the_film_eV": -0.07}}, "cell 3": {"search": "4 paths that a learned potential proposed, 271 pulls and 12 bands met 79 sites and 29 converged saddles, in 7,152 force calls, of which the last 3,733 gained little or nothing.", "barrier_eV": {"r²SCAN": 2.48, "r²SCAN+rVV10": 2.47, "PBEsol": 2.09, "HSE06": 2.4, "DD-PBE0": 2.41}, "r²SCAN": {"lowest_site": {"film's_bonds_changed": "none", "neighbours_Å": "O 2.24, O 2.31, Al 2.53, Al 2.73, Al 2.79", "guest's_Bader_charge_e": -0.14, "cell's_moment_μB": 0, "highest_filled_level": {"over_the_film's_valence_edge_eV": 1.5, "share_on_the_guest": 0.75}, "film's_strain_energy_eV": 0.43, "atoms_within_3.6_Å_of_the_guest_xyz": "O 1.80 1.11 -0.74; O -1.92 -1.28 -0.19; Al -1.06 -1.48 -1.76; O -1.10 2.37 0.77; Al -1.12 1.24 2.15; Al 1.24 -2.50 0.02; O 0.50 -2.38 -1.67; Al 2.53 -0.05 -1.80; O 2.11 -1.72 1.52; O -1.20 2.12 -2.02; O -1.46 -0.39 2.80; O -0.26 -3.07 0.86; O -1.28 -0.25 -2.96; Al -2.27 2.24 -0.60; O 0.39 1.17 3.06; O 2.80 -1.53 -0.90; Al -0.02 1.05 -3.23; Al 2.36 2.57 -0.04; Al -2.04 -2.65 1.06; O 1.46 -0.05 -3.21; O 1.43 2.95 1.35; O -3.42 1.11 0.07"}, "highest_top": {"distance_from_the_lowest_site_Å": 7.7, "film's_bonds_changed_since_then": {"broken": {"Al–O": 3}, "made": {"Al–O": 2}}, "neighbours_Å": "O 2.07, O 2.27, Al 2.36, Al 2.39, O 2.42, O 2.42", "guest's_Bader_charge_e": -0.29, "cell's_moment_μB": 0, "highest_filled_level": {"over_the_film's_valence_edge_eV": 1.78, "share_on_the_guest": 0.67}, "film's_strain_energy_eV": 1.73, "atoms_within_3.6_Å_of_the_guest_xyz": "O -0.98 -0.99 -1.53; O 1.90 1.22 0.17; Al 0.81 1.50 1.63; Al -1.88 0.65 -1.31; O -0.21 0.23 2.40; O 1.85 -1.32 -0.83; Al 0.65 -0.98 -2.41; Al -0.72 -1.48 2.26; O -1.39 -2.55 0.87; O -2.00 2.28 -0.42; Al -2.29 -1.95 -0.58; O 1.04 -2.26 1.90; Al 2.88 0.13 -1.22; Al 1.92 -2.52 0.40; O -0.12 3.01 1.19; O -3.20 -0.34 -0.71; O 0.07 1.82 -2.98; Al -0.61 3.51 -0.52"}, "hops": [{"top_eV": 2.06, "neighbours_at_the_top_Å": "O 2.10, Al 2.40, Al 2.40, O 2.46, O 2.48, O 2.51", "next_site_eV": 1.41, "neighbours_there_Å": "O 2.04, O 2.09, Al 2.41, Al 2.46, O 2.47, Al 3.05", "guest_moves_Å": 4.5, "film's_largest_move_Å": 0.9}, {"top_eV": 2.36, "neighbours_at_the_top_Å": "O 2.24, O 2.37, Al 2.43, O 2.44, O 2.44, Al 2.55, O 2.63, Al 2.67, Al 2.76", "next_site_eV": 1.93, "neighbours_there_Å": "O 2.04, O 2.08, Al 2.29, Al 2.37", "guest_moves_Å": 2.2, "film's_largest_move_Å": 0.9, "lesser_sites_passed": 2}, {"top_eV": 2.08, "neighbours_at_the_top_Å": "O 2.04, O 2.09, Al 2.33, Al 2.41, Al 2.49", "next_site_eV": 1.93, "neighbours_there_Å": "O 2.02, O 2.10, Al 2.32, Al 2.36", "guest_moves_Å": 0.7, "film's_largest_move_Å": 0.8, "lesser_sites_passed": 1}, {"top_eV": 2.48, "neighbours_at_the_top_Å": "O 2.07, O 2.27, Al 2.36, Al 2.39, O 2.42, O 2.42", "next_site_eV": 1.06, "neighbours_there_Å": "O 1.99, O 2.11, O 2.46, Al 2.50, Al 2.53, Al 2.67", "guest_moves_Å": 2.8, "film's_largest_move_Å": 0.7, "lesser_sites_passed": 2}, {"top_eV": 1.25, "neighbours_at_the_top_Å": "O 2.25, O 2.29, O 2.43, O 2.57, Al 2.58, Al 2.67, Al 2.72, Al 2.75", "next_site_eV": 0.85, "neighbours_there_Å": "O 2.21, O 2.25, Al 2.38", "guest_moves_Å": 1.7, "film's_largest_move_Å": 1.1, "lesser_sites_passed": 1}], "film's_bonds_changed_at_the_end": {"broken": {"Al–O": 4}, "made": {"Al–O": 8}}, "lasting_change_in_the_film_eV": 0.16}}, "cell 4": {"search": "6 paths that a learned potential proposed, 239 pulls and 17 bands met 77 sites and 29 converged saddles, in 7,233 force calls, of which the last 3,783 gained little or nothing.", "barrier_eV": {"r²SCAN": 2.6, "r²SCAN+rVV10": 2.64, "PBEsol": 2.46, "HSE06": 2.4, "DD-PBE0": 2.22}, "r²SCAN": {"lowest_site": {"film's_bonds_changed": "none", "neighbours_Å": "O 2.12, O 2.19, Al 2.53", "guest's_Bader_charge_e": -0.14, "cell's_moment_μB": 0, "highest_filled_level": {"over_the_film's_valence_edge_eV": 1.0, "share_on_the_guest": 0.77}, "film's_strain_energy_eV": 0.63, "atoms_within_3.6_Å_of_the_guest_xyz": "O -0.80 -0.42 -1.92; O 0.66 1.27 1.65; Al 0.53 2.46 0.30; Al -0.49 1.31 -2.36; Al -2.49 -0.48 -1.16; O 0.20 2.68 -1.48; O -1.91 0.65 2.36; O 3.05 0.24 1.10; O -3.13 0.93 -0.30; O -0.16 -2.99 -1.39; O 2.93 0.09 -1.56; O 2.41 -2.27 -0.33; Al 2.01 0.47 2.64; Al -0.53 1.45 3.00; O -1.92 -2.44 1.45; O 2.31 2.70 0.09; Al 3.03 -1.50 1.15; Al 3.34 1.26 -0.27; Al -2.20 -1.10 2.61"}, "highest_top": {"distance_from_the_lowest_site_Å": 4.8, "film's_bonds_changed_since_then": {"broken": {"Al–O": 2}, "made": {"Al–O": 2}}, "neighbours_Å": "O 2.13, O 2.25, Al 2.31, O 2.37, O 2.37", "guest's_Bader_charge_e": -0.13, "cell's_moment_μB": 0, "highest_filled_level": {"over_the_film's_valence_edge_eV": 2.65, "share_on_the_guest": 0.72}, "film's_strain_energy_eV": 1.55, "atoms_within_3.6_Å_of_the_guest_xyz": "O -0.46 1.94 -0.75; O -0.70 -1.34 1.67; Al 0.67 -0.23 2.19; O -1.57 -0.36 -1.74; O 2.03 -0.46 1.14; Al -2.27 1.19 -1.07; Al -0.16 -0.51 -2.77; O 1.21 0.62 -2.52; Al 0.78 2.23 -1.88; Al -1.92 -2.09 -1.33; O -2.48 1.95 0.54; O 0.54 1.39 2.87; O 2.51 -1.66 -1.26; Al 2.73 0.04 -1.82; O -0.73 -3.18 -0.41; Al -1.05 3.09 0.51; Al 3.04 -1.63 0.46; O 0.32 -2.20 -2.80"}, "hops": [{"top_eV": 2.28, "neighbours_at_the_top_Å": "O 2.22, O 2.37, O 2.46, Al 2.46, O 2.48, Al 2.53, O 2.61, Al 2.81", "next_site_eV": 1.5, "neighbours_there_Å": "O 2.01, O 2.03, Al 2.43, Al 2.59", "guest_moves_Å": 5.0, "film's_largest_move_Å": 1.2, "lesser_sites_passed": 2}, {"top_eV": 2.6, "neighbours_at_the_top_Å": "O 2.13, O 2.25, Al 2.31, O 2.37, O 2.37", "next_site_eV": 1.62, "neighbours_there_Å": "O 2.03, O 2.12, Al 2.31, Al 2.41, O 2.47, O 2.61", "guest_moves_Å": 2.6, "film's_largest_move_Å": 0.5, "lesser_sites_passed": 1}, {"top_eV": 2.26, "neighbours_at_the_top_Å": "O 2.03, O 2.11, Al 2.30, Al 2.42, Al 2.42, O 2.48, O 2.57", "next_site_eV": 0.82, "neighbours_there_Å": "O 2.08, O 2.12, Al 2.34, Al 2.39, O 2.58", "guest_moves_Å": 2.6, "film's_largest_move_Å": 1.0, "lesser_sites_passed": 1}, {"top_eV": 2.35, "neighbours_at_the_top_Å": "O 2.08, O 2.26, Al 2.39, O 2.43, Al 2.44, O 2.49", "next_site_eV": 0.7, "neighbours_there_Å": "O 2.09, O 2.28, O 2.30, Al 2.39, Al 2.44, O 2.50", "guest_moves_Å": 1.4, "film's_largest_move_Å": 2.1, "lesser_sites_passed": 2}, {"top_eV": 1.8, "neighbours_at_the_top_Å": "O 2.07, O 2.28, Al 2.40, O 2.40, Al 2.61, Al 2.63", "next_site_eV": 0.85, "neighbours_there_Å": "O 2.10, O 2.11, Al 2.43, O 2.57, Al 3.04", "guest_moves_Å": 4.1, "film's_largest_move_Å": 0.7, "lesser_sites_passed": 3}, {"top_eV": 2.31, "neighbours_at_the_top_Å": "O 2.03, O 2.04, Al 2.49, O 2.58, Al 2.61, Al 2.97, Al 3.18", "next_site_eV": 1.28, "neighbours_there_Å": "O 2.00, O 2.10, Al 2.42, O 2.63", "guest_moves_Å": 2.7, "film's_largest_move_Å": 2.1, "lesser_sites_passed": 2}], "film's_bonds_changed_at_the_end": "none", "lasting_change_in_the_film_eV": 0.0}}}, "doubts": ["Some of these results are doubtful; see the notes after them."], "notes_on_the_results": {"doubts": ["In cell 2 the guest leaves the film damaged, so a lower way probably exists, which may be a collective one."]}, "run_times": ["further relaxations at one charge, in r²SCAN at the searches' cutoff, in our DFT code, 4 runs (111 atoms): 55 to 77 s each on one H100.", "a stretch of the search for hops, in r²SCAN at the searches' cutoff, in our DFT code, 8 runs (111 atoms): 260 to 505 s each on one H100.", "searches for saddles and their ends with a learned potential, and not DFT, 8 runs (111 atoms): 301 to 489 s each on one shared H100.", "saddles from proposed paths, in r²SCAN at the searches' cutoff, in our DFT code, 4 runs (111 atoms): 45 to 250 s each on one H100.", "bands that could complete a lower chain, in r²SCAN at the searches' cutoff, in our DFT code, 4 runs (111 atoms): 26 to 40 s each on one H100.", "single points in r²SCAN, with the search for lower states, in our DFT code, 14 runs (110 to 111 atoms): 35 to 455 s each on 8 vCPUs (AMD EPYC 9755).", "single points in r²SCAN, then r²SCAN+rVV10, then PBEsol, with the search for lower states, in our DFT code, 10 runs (111 atoms): 118 to 274 s each on 8 vCPUs (AMD EPYC 9755).", "single points in HSE06, then DD-PBE0, with the search for lower states, in our DFT code, 10 runs (111 atoms): 26 to 48 s each on one H100.", "relaxations of the film with the guest taken out, in r²SCAN at the searches' cutoff, in our DFT code, 4 runs (110 atoms): 72 to 143 s each on 4 vCPUs (AMD EPYC 9755)."]}